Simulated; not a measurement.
{"formula": "Ag3VO4", "space_group": "I-42m", "property": "electric field gradients and quadrupole couplings", "method": {"name": "r²SCAN", "program": "dft", "known_error": "In our tests on 74 crystals, 83 quadrupole couplings of various elements lay typically 10% from the measured ones, and within 25% four times in five, though small ones can be far off."}, "notes": ["The gradients are for atoms at rest. Vzz is the tensor's principal value of largest size. A coupling is the size of eQVzz/h, for the isotope's tabulated quadrupole moment Q (Stone, IAEA, INDC(NDS)-0833, 2021). A site's number counts its element's sites in the structure's order.", "The remaining notes are on the crystal's structure and ground state.", "A real form can lie above another if it is made at high pressure or temperature. DFT can also misrank two forms, as r²SCAN puts rutile above anatase, and hcp Co above bcc.", "r²SCAN puts Cu's and Ag's filled d levels too high, so such a compound's gap is typically 0.8 to 1.5 eV too narrow, and can close."], "caution": "The crystal's structure or ground state is in some doubt; see the notes after the results.", "structure": {"cell": {"a": 4.975, "c": 9.804}, "sites": [["Ag", "2a", 0, 0, 0], ["Ag", "4d", 0, 0.5, 0.25], ["V", "2b", 0, 0, 0.5], ["O", "8i", 0.2003, 0.2003, 0.3988]], "relaxed_in": "r²SCAN", "starting_structure": "a measured one from the Crystallography Open Database"}, "values": {"sites": {"Ag1": {"Vzz_1e21_V_per_m2": 10.0, "asymmetry": 0.0}, "Ag2": {"Vzz_1e21_V_per_m2": -3.65, "asymmetry": 0.0}, "V": {"Vzz_1e21_V_per_m2": 0.196, "asymmetry": 0.0, "Vzz_axis": "along c", "isotope": "51V", "quadrupole_coupling_size_MHz": 0.246, "highest_NQR_line_MHz": 0.053}, "O": {"Vzz_1e21_V_per_m2": 1.2, "asymmetry": 0.03, "isotope": "17O", "quadrupole_coupling_size_MHz": 0.745, "highest_NQR_line_MHz": 0.223}}}, "ground_state": {"method": "r²SCAN", "program": "dft", "energy_above_hull_meV_per_atom": 37, "magnetic_order": "none"}, "notes_on_the_results": {"notes": ["By Löwdin's projections, V's d orbitals hold 3.31 electrons, and dxy + dx²−y² − (dxz + dyz)/2 − dz² is 0.00, with z along the axis of Vzz. These counts move charge from anions to cations, so they compare only between sites with like neighbours, and to about 0.03 electron. A positive imbalance makes Vzz more positive, but uneven p orbitals, which aren't counted, often outweigh it.", "The remaining notes are on the crystal's structure and ground state.", "The crystal lies 37 meV per atom above another structure of this formula, a measured one (COD 4001677) in space group C2/c."]}, "run_times": {"this_property": ["r²SCAN single point with electric field gradients (8 atoms, 400 k-points): 11 s on 4 vCPUs (AMD EPYC).", "r²SCAN single point (8 atoms, 400 k-points): 11 s on 4 vCPUs (AMD EPYC).", "Together these used 88 vCPU-seconds."]}}